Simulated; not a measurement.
{"material": "amorphous SiO₂/largely crystalline HfO₂ with an oxide layer of 50% Ca and 50% Po", "family": "dipole layers between amorphous silica and largely crystalline hafnia", "design": {"dopant": "Ca", "codopant": "Po", "share": 50}, "added_cations_1e14_per_cm2": {"Ca": 3.63, "Po": 3.63}, "method": "Learned potentials made this structure. NEP89 quenched the two films, and PET-MAD relaxed them, and then, with every mass set to 25 u, melted the middle of the stack at 5000 K, held it at 3200 K for 4.5 ps, cooled it to 1400 K in 9 ps and then to 100 K, and relaxed it. r²SCAN at 500 eV (PAW, Γ point, dipole correction) then relaxed it for up to 12 steps, towards 0.12 eV/Å. Atoms tagged 0 stayed where the potentials put them, and those tagged 2 moved as one body. The undoped stacks' and crystalline oxides' values were calculated beforehand in the DFT code, with the same PAW files. A threshold shift is the vacuum step of a blank, which is the same stack with a layer of HfO₂, less this stack's.", "check_against_measurements": "This method missed its check: for six elements, differences between mean shifts were 0.32 V off, where 0.25 was allowed and predicting no change gives 0.44. That supports a large change's direction, and not its size. The other quantities are unchecked. No measured shift was compared for Ca. No measured shift was compared for Po.", "limits": "There is no silicon channel, gate metal or fixed charge, and the layer was put at the interface by hand. The potentials have no explicit long-range electrostatics. PET-MAD's energies favour large dipoles more than r²SCAN's do, so it probably exaggerates differences between layers. The slab's free faces can set its gap. The melt's height is fixed by an assumed volume for each oxide, which the added thickness mostly repeats.", "note": "This is one small glass. Its step scatters from glass to glass by 0.6 to 1.2 V, depending on the layer, so only the mean of many is a prediction. A state's shares are as the DFT code divides it among the atoms, and another division would give other shares.", "zero_of_the_shifts": "The blank only adds HfO₂ to HfO₂, which should shift nothing, yet its vacuum step lies 0.26 ± 0.05 V from that of the stack with no layer, for an unknown cause. So the zero of these shifts is unsure by about that much, and those from the blank were mostly more negative than the measured ones.", "threshold_shift_of_all_cells_V": {"mean": -0.968, "standard_error": 0.074, "cells": 127, "mean_from_the_stack_with_no_layer": -0.707}, "r2SCAN": {"vacuum_step_hafnia_less_silica_eV": -2.595, "slab_gap_eV": 1.847, "highest_filled_state_shares": {"O": 0.93, "Si": 0.05, "Hf": 0.0, "Ca": 0.02, "Po": 0.0}, "lowest_empty_state_shares": {"O": 0.45, "Si": 0.01, "Hf": 0.06, "Ca": 0.0, "Po": 0.47}, "threshold_shift_V": 0.209, "largest_force_left_eV_per_angstrom": 0.671, "dopants": {"Ca": {"effective_coordination_number": 4.98, "oxygen_bond_angstrom": 2.354, "share_of_its_oxygens_on_Si": 0.48, "share_of_its_oxygens_on_Hf": 0.43}, "Po": {"effective_coordination_number": 3.13, "oxygen_bond_angstrom": 2.039, "share_of_its_oxygens_on_Si": 0.36, "share_of_its_oxygens_on_Hf": 0.18}}, "Si_O_Si_bridges": 43, "oxygens_on_one_Si": 11, "O_O_bonds": 0}, "structure_from_the_learned_potentials": {"cell_angstrom": [10.5, 10.5, 29.0], "elements": "O Si Si Si O O O Si O O O Si Si O Si O Si Si Si O Si O O Si O O O Si Si O O O O O Si O O Si O O Si O O O O Si O O Si O O O O Si O Si O O O Si Si O O Si O O O O O O O O Hf O O Hf O O O O Hf O O Hf Hf O Hf O O O Hf O Hf O O O O O Hf O Hf O O O Hf O O Hf O O Hf Hf O O Hf O O O O Hf Hf O O O O Hf O Hf O O Hf O O O Hf O O O Hf O Hf O O Hf O O O O Ca Po O Ca Ca Po O Po O O Ca Po O O O O", "tags": "11100011111001000110111001011001110001011000001100101011000001110010000121212211121221122211111221212111221211112122221122111122221211222222112111111111111111111111", "positions_angstrom": [[7.985, 9.833, 13.524], [2.851, 3.539, 11.062], [6.791, 6.872, 9.034], [1.159, 3.825, 5.896], [6.919, 7.622, 5.912], [6.469, 1.469, 6.133], [10.383, 4.149, 9.853], [10.44, 2.587, 10.583], [6.856, 8.683, 16.484], [7.775, 0.109, 11.011], [3.73, 8.33, 10.576], [8.874, 3.632, 6.222], [10.361, 4.846, 8.397], [5.975, 1.058, 12.675], [3.841, 4.795, 5.7], [1.033, 4.197, 7.483], [7.846, 0.888, 6.811], [7.62, 1.339, 9.892], [3.335, 9.796, 10.078], [4.77, 3.497, 5.301], [7.693, 5.185, 14.895], [10.25, 0.926, 10.225], [1.756, 9.88, 10.34], [8.081, 8.376, 6.796], [1.217, 0.791, 8.133], [3.803, 3.939, 9.762], [1.856, 8.238, 7.314], [5.013, 7.886, 11.454], [0.617, 10.416, 9.326], [8.982, 2.022, 6.515], [10.392, 9.069, 8.765], [2.806, 9.355, 13.735], [5.978, 7.112, 10.46], [8.68, 4.706, 13.704], [2.26, 1.358, 7.03], [3.602, 4.779, 7.299], [3.718, 9.927, 8.523], [6.107, 7.48, 15.674], [2.317, 4.683, 5.108], [8.591, 2.595, 10.151], [6.924, 10.244, 12.359], [7.567, 8.204, 8.355], [1.594, 2.268, 5.881], [10.159, 4.002, 5.27], [4.715, 6.122, 5.378], [6.066, 3.047, 6.184], [1.642, 2.524, 10.614], [6.106, 1.935, 10.22], [0.318, 7.854, 7.789], [0.245, 6.421, 8.563], [4.122, 0.394, 10.902], [8.157, 9.908, 6.254], [9.993, 2.947, 12.125], [4.162, 3.597, 8.241], [6.352, 4.237, 14.922], [3.63, 7.99, 14.071], [7.372, 3.883, 5.66], [3.384, 2.216, 7.842], [7.768, 0.681, 8.396], [3.17, 9.232, 7.147], [5.41, 7.195, 6.388], [4.063, 2.742, 11.951], [7.811, 5.765, 9.499], [5.047, 1.589, 11.404], [5.585, 6.609, 7.903], [2.811, 0.039, 6.254], [2.308, 4.756, 11.89], [9.612, 7.793, 6.668], [8.996, 4.578, 7.544], [4.389, 8.449, 6.456], [5.712, 3.369, 7.756], [2.627, 6.882, 14.623], [4.278, 0.03, 23.464], [9.816, 8.724, 20.082], [5.751, 0.032, 22.079], [3.09, 0.217, 19.704], [2.986, 8.788, 23.836], [8.271, 7.03, 21.884], [1.855, 0.039, 18.166], [7.213, 8.858, 20.217], [0.396, 1.782, 18.266], [8.274, 3.531, 21.886], [10.049, 7.072, 18.108], [4.278, 3.531, 23.466], [6.863, 5.284, 22.37], [2.183, 7.368, 17.998], [10.046, 5.027, 17.418], [5.746, 7.032, 22.076], [0.179, 1.781, 23.887], [0.179, 8.782, 23.889], [5.884, 1.613, 18.429], [9.516, 5.068, 19.606], [8.298, 3.427, 19.691], [7.021, 1.712, 20.206], [9.318, 3.099, 17.884], [3.025, 0.032, 21.878], [5.426, 8.78, 23.892], [2.085, 8.802, 20.165], [9.53, 3.531, 23.467], [4.774, 10.184, 18.739], [1.612, 5.286, 22.365], [4.125, 2.076, 19.306], [9.588, 1.737, 19.938], [1.883, 5.359, 20.313], [1.616, 1.783, 22.363], [0.494, 7.034, 22.074], [7.371, 6.982, 18.389], [6.866, 1.781, 22.372], [3.745, 3.45, 16.032], [0.582, 1.657, 16.241], [6.226, 8.753, 18.445], [8.731, 6.912, 19.803], [5.75, 3.532, 22.08], [7.041, 5.271, 20.264], [1.615, 8.784, 22.362], [0.5, 0.033, 22.073], [0.177, 5.283, 23.889], [5.424, 5.282, 23.892], [5.399, 6.402, 16.694], [2.748, 3.606, 19.688], [9.528, 7.032, 23.466], [8.276, 0.025, 21.886], [3.978, 5.041, 18.866], [7.3, 0.091, 18.227], [1.403, 3.571, 18.276], [8.625, 10.466, 19.789], [3.023, 3.534, 21.882], [9.533, 0.029, 23.466], [8.237, 5.284, 23.84], [8.239, 1.784, 23.841], [0.662, 8.722, 18.54], [2.983, 5.287, 23.836], [5.973, 1.525, 16.391], [6.599, 3.563, 18.378], [6.864, 8.782, 22.37], [3.019, 7.041, 21.88], [0.498, 3.534, 22.074], [2.987, 1.784, 23.835], [4.275, 7.033, 23.465], [5.427, 1.781, 23.892], [3.073, 6.898, 19.678], [1.761, 1.759, 20.196], [8.237, 8.781, 23.842], [5.927, 5.519, 18.478], [5.902, 9.049, 12.119], [1.28, 1.306, 13.635], [0.709, 4.911, 15.936], [4.92, 8.324, 14.968], [8.346, 0.058, 15.98], [5.12, 2.653, 14.911], [0.023, 9.678, 14.913], [8.384, 4.632, 11.242], [1.679, 6.671, 12.519], [10.298, 3.032, 14.203], [4.962, 7.367, 19.289], [1.8, 0.225, 15.246], [10.383, 8.09, 12.406], [8.371, 5.182, 16.357], [2.824, 5.54, 16.35], [10.047, 9.955, 12.844], [4.229, 7.211, 12.707], [9.856, 10.308, 18.053], [7.071, 6.686, 14.63], [8.848, 1.755, 14.497]]}, "structure_after_r2SCAN": {"cell_angstrom": [10.5, 10.5, 29.0], "elements": "O Si Si Si O O O Si O O O Si Si O Si O Si Si Si O Si O O Si O O O Si Si O O O O O Si O O Si O O Si O O O O Si O O Si O O O O Si O Si O O O Si Si O O Si O O O O O O O O Hf O O Hf O O O O Hf O O Hf Hf O Hf O O O Hf O Hf O O O O O Hf O Hf O O O Hf O O Hf O O Hf Hf O O Hf O O O O Hf Hf O O O O Hf O Hf O O Hf O O O Hf O O O Hf O Hf O O Hf O O O O Ca Po O Ca Ca Po O Po O O Ca Po O O O O", "tags": "11100011111001000110111001011001110001011000001100101011000001110010000121212211121221122211111221212111221211112122221122111122221211222222112111111111111111111111", "positions_angstrom": [[8.172, 9.938, 13.421], [2.868, 3.535, 11.119], [6.833, 6.846, 8.983], [1.159, 3.825, 5.896], [6.919, 7.622, 5.912], [6.469, 1.469, 6.133], [10.423, 4.14, 9.857], [10.475, 2.558, 10.542], [7.2, 8.822, 16.263], [7.825, 0.133, 10.943], [3.849, 8.356, 10.612], [8.874, 3.632, 6.222], [10.361, 4.846, 8.397], [6.023, 1.014, 12.645], [3.841, 4.795, 5.7], [1.033, 4.197, 7.483], [7.846, 0.888, 6.811], [7.63, 1.37, 9.857], [3.372, 9.775, 10.086], [4.77, 3.497, 5.301], [8.329, 5.428, 14.593], [10.292, 0.897, 10.226], [1.78, 9.842, 10.34], [8.081, 8.376, 6.796], [1.217, 0.791, 8.133], [3.783, 3.944, 9.782], [1.856, 8.238, 7.314], [5.14, 7.842, 11.415], [0.649, 10.395, 9.309], [8.982, 2.022, 6.515], [10.392, 9.069, 8.765], [3.119, 9.284, 13.54], [6.07, 7.068, 10.412], [9.517, 5.121, 13.557], [2.26, 1.358, 7.03], [3.602, 4.779, 7.299], [3.718, 9.927, 8.523], [6.527, 7.581, 15.439], [2.317, 4.683, 5.108], [8.639, 2.597, 10.086], [7.02, 10.24, 12.291], [7.567, 8.204, 8.355], [1.594, 2.268, 5.881], [10.159, 4.002, 5.27], [4.715, 6.122, 5.378], [6.066, 3.047, 6.184], [1.673, 2.515, 10.624], [6.137, 1.972, 10.237], [0.318, 7.854, 7.789], [0.245, 6.421, 8.563], [4.132, 0.418, 10.884], [8.157, 9.908, 6.254], [9.986, 2.8, 12.102], [4.162, 3.597, 8.241], [7.156, 4.34, 14.223], [3.901, 7.892, 13.921], [7.372, 3.883, 5.66], [3.384, 2.216, 7.842], [7.768, 0.681, 8.396], [3.17, 9.232, 7.147], [5.41, 7.195, 6.388], [4.121, 2.75, 11.978], [7.878, 5.758, 9.443], [5.07, 1.588, 11.395], [5.585, 6.609, 7.903], [2.811, 0.039, 6.254], [2.244, 4.603, 12.108], [9.612, 7.793, 6.668], [8.996, 4.578, 7.544], [4.389, 8.449, 6.456], [5.712, 3.369, 7.756], [2.909, 6.93, 14.708], [5.019, 0.147, 23.256], [10.538, 8.842, 19.876], [6.491, 0.148, 21.871], [3.769, 0.346, 19.496], [3.726, 8.905, 23.628], [9.011, 7.146, 21.676], [2.565, 0.159, 17.946], [7.952, 8.95, 20.014], [1.1, 1.929, 17.974], [9.015, 3.647, 21.678], [10.679, 7.245, 17.833], [5.019, 3.648, 23.258], [7.603, 5.4, 22.162], [2.841, 7.441, 17.839], [10.525, 5.247, 17.111], [6.486, 7.149, 21.869], [0.92, 1.897, 23.679], [0.92, 8.899, 23.681], [6.594, 1.727, 18.267], [10.204, 5.233, 19.324], [9.028, 3.566, 19.479], [7.762, 1.816, 20.0], [10.045, 3.291, 17.655], [3.766, 0.149, 21.67], [6.167, 8.896, 23.684], [2.799, 8.924, 19.958], [10.271, 3.647, 23.259], [5.479, 10.32, 18.605], [2.353, 5.402, 22.157], [4.838, 2.193, 19.109], [10.31, 1.88, 19.676], [2.579, 5.455, 20.104], [2.356, 1.9, 22.155], [1.235, 7.151, 21.866], [8.043, 7.121, 18.14], [7.606, 1.898, 22.164], [4.766, 3.761, 16.017], [1.266, 1.784, 15.944], [6.873, 8.861, 18.281], [9.388, 7.068, 19.581], [6.491, 3.649, 21.872], [7.768, 5.413, 20.045], [2.355, 8.9, 22.154], [1.24, 0.15, 21.865], [0.918, 5.399, 23.681], [6.164, 5.399, 23.684], [6.015, 6.428, 16.476], [3.466, 3.711, 19.482], [10.269, 7.148, 23.258], [9.017, 0.142, 21.678], [4.695, 5.157, 18.708], [7.991, 0.175, 18.036], [2.235, 3.626, 17.968], [9.349, 10.598, 19.57], [3.764, 3.65, 21.674], [10.274, 0.146, 23.258], [8.977, 5.4, 23.632], [8.98, 1.9, 23.633], [1.354, 8.842, 18.338], [3.724, 5.404, 23.628], [6.705, 1.633, 16.212], [7.324, 3.662, 18.199], [7.604, 8.898, 22.162], [3.759, 7.158, 21.672], [1.238, 3.65, 21.866], [3.727, 1.901, 23.627], [5.016, 7.15, 23.257], [6.168, 1.898, 23.684], [3.768, 7.0, 19.496], [2.471, 1.888, 19.997], [8.977, 8.898, 23.634], [6.624, 5.615, 18.236], [6.05, 9.004, 12.083], [1.5, 1.104, 13.369], [1.201, 5.052, 15.633], [5.225, 8.279, 14.797], [8.663, 0.148, 15.756], [5.906, 2.854, 14.76], [0.203, 9.66, 14.718], [8.469, 4.66, 11.156], [1.166, 6.08, 13.462], [10.786, 2.913, 14.004], [5.652, 7.469, 19.088], [2.067, 0.038, 14.946], [10.46, 7.883, 12.491], [8.816, 5.32, 16.138], [3.402, 5.516, 16.34], [10.194, 9.75, 12.658], [4.518, 7.032, 12.659], [10.572, 10.445, 17.847], [7.6, 6.895, 14.415], [9.203, 2.005, 14.634]]}, "run_times": ["melt and quench of 2 cells with the learned potential PET-MAD, 64 runs (164 atoms): 1,978 to 8,835 s each on 4 vCPUs (AMD EPYC, Intel Xeon).", "r²SCAN relaxation, 127 runs (164 atoms): 495 to 2,556 s each on 16 vCPUs (AMD EPYC, Intel Xeon).", "HSE06 single point, 4 runs (164 atoms): 1,406 to 2,789 s each on 16 vCPUs (Intel Xeon)."]}